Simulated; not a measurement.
{"series": "Ions by the loss of X from GeMeX3, in the gas", "what_changes": "the ligand X", "about": "These values are gathered from the members' own records, and the series may have further members that aren't given here. A pair of members is compared in the methods that have both. The methods disagree on it if two put it in opposite orders, each by more than any stated margin, and it's otherwise too close to tell if one is within that margin. Signs are counted likewise. A percentage is null where the mean size is within the margin. Agreement between methods doesn't show that they're right.", "quantities": [{"quantity": "the threshold at 0 K of dissociative attachment, with the electron on what is lost, in eV", "methods_and_checks": ["A threshold is the least energy that an electron has to bring for the parts at rest, with no barrier or resonance calculated, and a negative one means that the step gives out energy. Single points in PySCF, in a triple-zeta basis with diffuse functions (quadruple zeta for CCSD(T)), on ωB97X-D3(BJ) structures, with a shared spin–orbit shift and, unless the value is vertical, zero-point energy. A member may never have been made. Each ion has the lowest form that any start reached. Other isomers weren't searched for, and may lie lower. Thresholds of attachment aren't checked against measurements."], "members": [{"member": "e⁻ + GeH3Me → GeH2Me + H⁻ (X = H)", "ωB97M-V": 2.81, "PBE0-D3(BJ)": 2.88, "r²SCAN-D4": 2.8, "B2GP-PLYP-D3(BJ)": 3.03, "CCSD(T)": 2.91}, {"member": "e⁻ + GeMeF3 → GeMeF2 + F⁻ (X = F)", "ωB97M-V": 2.14, "PBE0-D3(BJ)": 2.13, "r²SCAN-D4": 2.14, "B2GP-PLYP-D3(BJ)": 2.17, "CCSD(T)": 2.31}, {"member": "e⁻ + GeMeCl3 → GeMeCl2 + Cl⁻ (X = Cl)", "ωB97M-V": 0.43, "PBE0-D3(BJ)": 0.45, "r²SCAN-D4": 0.37, "B2GP-PLYP-D3(BJ)": 0.5, "CCSD(T)": 0.54}, {"member": "e⁻ + GeMeBr3 → GeMeBr2 + Br⁻ (X = Br)", "ωB97M-V": 0.03, "PBE0-D3(BJ)": 0.06, "r²SCAN-D4": -0.03, "B2GP-PLYP-D3(BJ)": 0.12, "CCSD(T)": 0.11}, {"member": "e⁻ + GeMeI3 → GeMeI2 + I⁻ (X = I)", "ωB97M-V": -0.41, "PBE0-D3(BJ)": -0.36, "r²SCAN-D4": -0.49, "B2GP-PLYP-D3(BJ)": -0.26, "CCSD(T)": -0.36}, {"member": "e⁻ + GeMe(NH2)3 → GeMe(NH2)2 + NH2⁻ (X = NH2, amido)", "ωB97M-V": 3.08, "PBE0-D3(BJ)": 3.06, "r²SCAN-D4": 2.93, "B2GP-PLYP-D3(BJ)": 3.1, "CCSD(T)": 3.11}, {"member": "e⁻ + GeMe(OH)3 → GeMe(OH)2 + OH⁻ (X = OH, hydroxo)", "ωB97M-V": 2.82, "PBE0-D3(BJ)": 2.82, "r²SCAN-D4": 2.74, "B2GP-PLYP-D3(BJ)": 2.83, "CCSD(T)": 2.9}, {"member": "e⁻ + GeMe(OMe)3 → GeMe(OMe)2 + OCH3⁻ (X = OMe, methoxo)", "ωB97M-V": 2.45, "PBE0-D3(BJ)": 2.34, "r²SCAN-D4": 2.26, "B2GP-PLYP-D3(BJ)": 2.51}], "agreement": {"margin": 0.05, "all methods": {"on_each_member's_sign": {"agree": 7, "disagree": 0, "too_close_to_tell": 1}, "on_each_pair's_order": {"agree": 27, "disagree": 0, "too_close_to_tell": 1}}, "PBE0-D3(BJ) against ωB97M-V": {"on_each_member's_sign": {"agree": 7, "disagree": 0, "too_close_to_tell": 1}, "on_each_pair's_order": {"agree": 27, "disagree": 0, "too_close_to_tell": 1}, "mean_difference": 0.00375, "mean_absolute_difference_as_percent_of_the_mean_size": 2.2, "mean_absolute_difference_in_changes_between_members_as_percent_of_their_mean_size": 3.8}, "r²SCAN-D4 against ωB97M-V": {"on_each_member's_sign": {"agree": 7, "disagree": 0, "too_close_to_tell": 1}, "on_each_pair's_order": {"agree": 27, "disagree": 0, "too_close_to_tell": 1}, "mean_difference": -0.0788, "mean_absolute_difference_as_percent_of_the_mean_size": 4.4, "mean_absolute_difference_in_changes_between_members_as_percent_of_their_mean_size": 4.6}, "B2GP-PLYP-D3(BJ) against ωB97M-V": {"on_each_member's_sign": {"agree": 7, "disagree": 0, "too_close_to_tell": 1}, "on_each_pair's_order": {"agree": 27, "disagree": 0, "too_close_to_tell": 1}, "mean_difference": 0.0812, "mean_absolute_difference_as_percent_of_the_mean_size": 4.6, "mean_absolute_difference_in_changes_between_members_as_percent_of_their_mean_size": 5.0}, "CCSD(T) against ωB97M-V": {"on_each_member's_sign": {"agree": 6, "disagree": 0, "too_close_to_tell": 1}, "on_each_pair's_order": {"agree": 20, "disagree": 0, "too_close_to_tell": 1}, "mean_difference": 0.0886, "mean_absolute_difference_as_percent_of_the_mean_size": 5.3, "mean_absolute_difference_in_changes_between_members_as_percent_of_their_mean_size": 3.0}}}, {"quantity": "the threshold at 0 K of dissociative ionisation, in eV", "methods_and_checks": ["A threshold is the least energy that an electron has to bring for the parts at rest, with no barrier or resonance calculated, and a negative one means that the step gives out energy. Single points in PySCF, in a triple-zeta basis with diffuse functions (quadruple zeta for CCSD(T)), on ωB97X-D3(BJ) structures, with a shared spin–orbit shift and, unless the value is vertical, zero-point energy. A member may never have been made. Each ion has the lowest form that any start reached. Other isomers weren't searched for, and may lie lower. The check that follows covers only the members that are marked as within it. On 16 measured thresholds of dissociative ionisation (of halomethanes, three hydrides and three carbonyls), ωB97M-V is off by a mean of 0.25 eV (2.1%), which passes the limit of 3% that was set beforehand, as do its trends."], "members": [{"member": "e⁻ + GeH3Me → GeH2Me⁺ + H + 2 e⁻ (X = H)", "ωB97M-V": 10.81, "PBE0-D3(BJ)": 10.78, "r²SCAN-D4": 10.92, "B2GP-PLYP-D3(BJ)": 10.78, "CCSD(T)": 10.95}, {"member": "e⁻ + GeMeF3 → GeMeF2⁺ + F + 2 e⁻ (X = F)", "ωB97M-V": 13.72, "PBE0-D3(BJ)": 13.63, "r²SCAN-D4": 13.78, "B2GP-PLYP-D3(BJ)": 13.76, "CCSD(T)": 13.88}, {"member": "e⁻ + GeMeCl3 → GeMeCl2⁺ + Cl + 2 e⁻ (X = Cl)", "ωB97M-V": 11.67, "PBE0-D3(BJ)": 11.64, "r²SCAN-D4": 11.69, "B2GP-PLYP-D3(BJ)": 11.64, "CCSD(T)": 11.71}, {"member": "e⁻ + GeMeBr3 → GeMeBr2⁺ + Br + 2 e⁻ (X = Br)", "ωB97M-V": 10.74, "PBE0-D3(BJ)": 10.81, "r²SCAN-D4": 10.85, "B2GP-PLYP-D3(BJ)": 10.79, "CCSD(T)": 10.82}, {"member": "e⁻ + GeMeI3 → GeMeI2⁺ + I + 2 e⁻ (X = I)", "ωB97M-V": 9.75, "PBE0-D3(BJ)": 9.82, "r²SCAN-D4": 9.78, "B2GP-PLYP-D3(BJ)": 9.78, "CCSD(T)": 9.76}, {"member": "e⁻ + GeMe(NH2)3 → GeMe(NH2)2⁺ + NH2 + 2 e⁻ (X = NH2, amido)", "ωB97M-V": 9.6, "PBE0-D3(BJ)": 9.5, "r²SCAN-D4": 9.46, "B2GP-PLYP-D3(BJ)": 9.58, "CCSD(T)": 9.7}, {"member": "e⁻ + GeMe(OH)3 → GeMe(OH)2⁺ + OH + 2 e⁻ (X = OH, hydroxo)", "ωB97M-V": 11.44, "PBE0-D3(BJ)": 11.34, "r²SCAN-D4": 11.38, "B2GP-PLYP-D3(BJ)": 11.46, "CCSD(T)": 11.59}, {"member": "e⁻ + GeMe(OMe)3 → GeMe(OMe)2⁺ + OCH3 + 2 e⁻ (X = OMe, methoxo)", "ωB97M-V": 10.49, "PBE0-D3(BJ)": 10.33, "r²SCAN-D4": 10.32, "B2GP-PLYP-D3(BJ)": 10.52}], "agreement": {"margin": 0.05, "all methods": {"on_each_member's_sign": {"agree": 8, "disagree": 0}, "on_each_pair's_order": {"agree": 27, "disagree": 0, "too_close_to_tell": 1}}, "PBE0-D3(BJ) against ωB97M-V": {"on_each_member's_sign": {"agree": 8, "disagree": 0}, "on_each_pair's_order": {"agree": 27, "disagree": 0, "too_close_to_tell": 1}, "mean_difference": -0.0462, "mean_absolute_difference_as_percent_of_the_mean_size": 0.7, "mean_absolute_difference_in_changes_between_members_as_percent_of_their_mean_size": 6.6}, "r²SCAN-D4 against ωB97M-V": {"on_each_member's_sign": {"agree": 8, "disagree": 0}, "on_each_pair's_order": {"agree": 28, "disagree": 0}, "mean_difference": -0.005, "mean_absolute_difference_as_percent_of_the_mean_size": 0.8, "mean_absolute_difference_in_changes_between_members_as_percent_of_their_mean_size": 8.7}, "B2GP-PLYP-D3(BJ) against ωB97M-V": {"on_each_member's_sign": {"agree": 8, "disagree": 0}, "on_each_pair's_order": {"agree": 27, "disagree": 0, "too_close_to_tell": 1}, "mean_difference": 0.0112, "mean_absolute_difference_as_percent_of_the_mean_size": 0.3, "mean_absolute_difference_in_changes_between_members_as_percent_of_their_mean_size": 2.6}, "CCSD(T) against ωB97M-V": {"on_each_member's_sign": {"agree": 7, "disagree": 0}, "on_each_pair's_order": {"agree": 21, "disagree": 0}, "mean_difference": 0.0971, "mean_absolute_difference_as_percent_of_the_mean_size": 0.9, "mean_absolute_difference_in_changes_between_members_as_percent_of_their_mean_size": 4.3}}}, {"quantity": "the threshold at 0 K of dissociative attachment, with the electron on what remains, in eV", "methods_and_checks": ["A threshold is the least energy that an electron has to bring for the parts at rest, with no barrier or resonance calculated, and a negative one means that the step gives out energy. Single points in PySCF, in a triple-zeta basis with diffuse functions (quadruple zeta for CCSD(T)), on ωB97X-D3(BJ) structures, with a shared spin–orbit shift and, unless the value is vertical, zero-point energy. A member may never have been made. Each ion has the lowest form that any start reached. Other isomers weren't searched for, and may lie lower. Thresholds of attachment aren't checked against measurements."], "members": [{"member": "e⁻ + GeH3Me → GeH2Me⁻ + H (X = H)", "ωB97M-V": 2.16, "PBE0-D3(BJ)": 2.14, "r²SCAN-D4": 2.14, "B2GP-PLYP-D3(BJ)": 2.21, "CCSD(T)": 2.22}, {"member": "e⁻ + GeMeF3 → GeMeF2⁻ + F (X = F)", "ωB97M-V": 2.95, "PBE0-D3(BJ)": 2.97, "r²SCAN-D4": 3.07, "B2GP-PLYP-D3(BJ)": 3.08, "CCSD(T)": 3.14}, {"member": "e⁻ + GeMeCl3 → GeMeCl2⁻ + Cl (X = Cl)", "ωB97M-V": 1.1, "PBE0-D3(BJ)": 1.2, "r²SCAN-D4": 1.19, "B2GP-PLYP-D3(BJ)": 1.17, "CCSD(T)": 1.16}, {"member": "e⁻ + GeMeBr3 → GeMeBr2⁻ + Br (X = Br)", "ωB97M-V": 0.25, "PBE0-D3(BJ)": 0.45, "r²SCAN-D4": 0.45, "B2GP-PLYP-D3(BJ)": 0.42, "CCSD(T)": 0.34}, {"member": "e⁻ + GeMeI3 → GeMeI2⁻ + I (X = I)", "ωB97M-V": -0.61, "PBE0-D3(BJ)": -0.36, "r²SCAN-D4": -0.43, "B2GP-PLYP-D3(BJ)": -0.36, "CCSD(T)": -0.52}, {"member": "e⁻ + GeMe(NH2)3 → GeMe(NH2)2⁻ + NH2 (X = NH2, amido)", "ωB97M-V": 2.35, "PBE0-D3(BJ)": 2.36, "r²SCAN-D4": 2.22, "B2GP-PLYP-D3(BJ)": 2.41, "CCSD(T)": 2.41}, {"member": "e⁻ + GeMe(OH)3 → GeMe(OH)2⁻ + OH (X = OH, hydroxo)", "ωB97M-V": 2.65, "PBE0-D3(BJ)": 2.67, "r²SCAN-D4": 2.63, "B2GP-PLYP-D3(BJ)": 2.75, "CCSD(T)": 2.78}, {"member": "e⁻ + GeMe(OMe)3 → GeMe(OMe)2⁻ + OCH3 (X = OMe, methoxo)", "ωB97M-V": 1.87, "PBE0-D3(BJ)": 1.83, "r²SCAN-D4": 1.76, "B2GP-PLYP-D3(BJ)": 2.07}], "agreement": {"margin": 0.05, "all methods": {"on_each_member's_sign": {"agree": 8, "disagree": 0}, "on_each_pair's_order": {"agree": 28, "disagree": 0}}, "PBE0-D3(BJ) against ωB97M-V": {"on_each_member's_sign": {"agree": 8, "disagree": 0}, "on_each_pair's_order": {"agree": 28, "disagree": 0}, "mean_difference": 0.0675, "mean_absolute_difference_as_percent_of_the_mean_size": 4.7, "mean_absolute_difference_in_changes_between_members_as_percent_of_their_mean_size": 8.3}, "r²SCAN-D4 against ωB97M-V": {"on_each_member's_sign": {"agree": 8, "disagree": 0}, "on_each_pair's_order": {"agree": 28, "disagree": 0}, "mean_difference": 0.0387, "mean_absolute_difference_as_percent_of_the_mean_size": 6.2, "mean_absolute_difference_in_changes_between_members_as_percent_of_their_mean_size": 10.5}, "B2GP-PLYP-D3(BJ) against ωB97M-V": {"on_each_member's_sign": {"agree": 8, "disagree": 0}, "on_each_pair's_order": {"agree": 28, "disagree": 0}, "mean_difference": 0.129, "mean_absolute_difference_as_percent_of_the_mean_size": 7.4, "mean_absolute_difference_in_changes_between_members_as_percent_of_their_mean_size": 5.9}, "CCSD(T) against ωB97M-V": {"on_each_member's_sign": {"agree": 7, "disagree": 0}, "on_each_pair's_order": {"agree": 21, "disagree": 0}, "mean_difference": 0.0971, "mean_absolute_difference_as_percent_of_the_mean_size": 5.6, "mean_absolute_difference_in_changes_between_members_as_percent_of_their_mean_size": 3.3}}}]}